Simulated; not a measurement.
{"formula": "MgInSn6", "space_group": "P4/mmm", "property": "electric field gradients and quadrupole couplings", "method": {"name": "r²SCAN", "program": "dft", "known_error": "In our tests on 74 crystals, 83 quadrupole couplings of various elements lay typically 10% from the measured ones, and within 25% four times in five, though small ones can be far off."}, "notes": ["The gradients are for atoms at rest. Vzz is the tensor's principal value of largest size. A coupling is the size of eQVzz/h, for the isotope's tabulated quadrupole moment Q (Stone, IAEA, INDC(NDS)-0833, 2021). A site's number counts its element's sites in the structure's order.", "Spin–orbit coupling is left out, which can move the gradients at and beside In and Sn. In our tests it moved some heavy elements' by next to nothing, and Bi's in Bi₂Se₃ by over half.", "The remaining notes are on the crystal's structure and ground state.", "r²SCAN puts grey tin, the reference for Sn, about 0.1 eV per atom too far below white tin, the metal (against the real difference in Mehl et al., arXiv:2010.07168). So a metal's formation energy can be about 0.1 eV too high for each Sn atom, as our fit to measured intermetallics also finds, with a wide scatter. That changes its energy above the hull only where elemental Sn is a competing phase."], "caution": "Some of these results are doubtful; see the notes after them.", "values": {"sites": {"Mg": {"Vzz_1e21_V_per_m2": 0.06, "asymmetry": 0.0, "isotope": "25Mg", "quadrupole_coupling_size_MHz": 0.305, "highest_NQR_line_MHz": 0.092}, "In": {"Vzz_1e21_V_per_m2": 6.48, "asymmetry": 0.0, "Vzz_axis": "along c", "isotope": "115In", "quadrupole_coupling_size_MHz": 121, "highest_NQR_line_MHz": 20.2}, "Sn1": {"Vzz_1e21_V_per_m2": 8.16, "asymmetry": 0.0}, "Sn2": {"Vzz_1e21_V_per_m2": 5.44, "asymmetry": 0.0}, "Sn3": {"Vzz_1e21_V_per_m2": -3.5, "asymmetry": 0.34}}}, "structure": {"cell": {"a": 4.548, "c": 10.174}, "sites": [["Mg", "1a", 0, 0, 0], ["In", "1b", 0, 0, 0.5], ["Sn", "1c", 0.5, 0.5, 0], ["Sn", "1d", 0.5, 0.5, 0.5], ["Sn", "4i", 0, 0.5, 0.2393]], "relaxed_in": "r²SCAN", "starting_structure": "a calculated one from the Alexandria database"}, "ground_state": {"method": "r²SCAN", "program": "dft", "energy_above_hull_meV_per_atom": 183, "magnetic_order": "none"}, "notes_on_the_results": {"notes": ["By Löwdin's projections, In's p orbital along the axis of Vzz holds 0.49 electrons, and the two across it 0.58 each on average. These counts move charge from anions to cations, so they compare only between sites with like neighbours, and to about 0.03 electron. In our tests an imbalance of under 0.2 electron followed the gradient poorly.", "At Mg, Sn1, Sn2 and Sn3, a coarser mesh of k-points may change the gradient by up to a quarter, or by 0.04 × 10²¹ V/m² where it is small."]}, "run_times": {"this_property": ["r²SCAN single point with electric field gradients (8 atoms, 1,960 k-points): 13 s on 16 vCPUs (AMD EPYC).", "r²SCAN single point with electric field gradients (8 atoms, 968 k-points): 26 s on 4 vCPUs (AMD EPYC).", "r²SCAN single point (8 atoms, 432 k-points): 19 s on 4 vCPUs (AMD EPYC).", "Together these used 6.5 vCPU-minutes."]}}